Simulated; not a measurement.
{"formula": "CaIrGa3Al", "space_group": "Pmma", "property": "plasma frequency and Fermi velocity", "method": {"name": "r²SCAN", "program": "The DFT code and BoltzTraP2 26.3.1", "known_error": "In our tests on 28 metals, its plasma frequencies missed the measured ones by 13% in the median and were mostly too high, most of all in the magnets Fe and FeSn, at 1.7 and 2.6 times the measured."}, "notes": ["BoltzTraP2 interpolated the bands from 1092 irreducible k-points. The sums over the Fermi surface are at 300 K, without spin–orbit coupling. The plasma frequency is Drude's, unscreened. All electrons are taken to have one mean free path λ, which isn't calculated. Correlations that make electrons heavier are left out."], "values": {"plasma_frequency_eV": 3.8, "rms_fermi_velocity_1e5_m_per_s": 7.05, "resistivity_times_mean_free_path_1e-16_ohm_m2": 25.6, "lowest_plasma_frequency_eV": 3.07, "highest_plasma_frequency_eV": 4.67, "resistivity_times_mean_free_path_along_best_axis_1e-16_ohm_m2": 17.7, "resistivity_times_mean_free_path_along_worst_axis_1e-16_ohm_m2": 35.1}, "structure": {"cell": {"a": 7.948, "b": 4.001, "c": 6.926}, "sites": [["Ca", "2e", 0.25, 0, 0.3864], ["Ir", "2e", 0.25, 0, 0.8113], ["Ga", "2a", 0, 0, 0], ["Ga", "4j", 0.0556, 0.5, 0.6903], ["Al", "2f", 0.25, 0.5, 0.0421]], "relaxed_in": "r²SCAN", "starting_structure": "a calculated one from the Open Quantum Materials Database"}, "ground_state": {"method": "r²SCAN", "program": "dft", "energy_above_hull_meV_per_atom": 103, "magnetic_order": "none"}, "notes_on_the_results": {"notes": ["The plasma frequency is 4.67 eV along b, 3.47 along c and 3.07 along a, with a root mean square of 3.80. On their own k-mesh, these sums have 0.20 states per eV and atom at the Fermi level.", "The resistivity times λ is 17.7 × 10⁻¹⁶ Ω m² along b, 30.9 along c and 35.1 along a, with a harmonic mean of 25.6."]}, "run_times": {"this_property": ["r²SCAN single point with band energies, 7 runs (12 atoms, 224 k-points): from 10 s (bands at 69 k-points) to 44 s (bands at 1,092 k-points) on 16 vCPUs (Intel Xeon), summing to 2.4 min.", "BoltzTraP2, band interpolation and Boltzmann transport, 4 runs (12 atoms, 5 bands): from 6 s (69 irreducible k-points) to 8 s (1,092 irreducible k-points) on 4 vCPUs (Intel Xeon), summing to 27 s.", "Together these used 40 vCPU-minutes."]}}